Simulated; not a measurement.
{"title": "H₂O breaking the Ge–O back bond of (*O)₂GeF₂, on α-cristobalite SiO₂(101) with 4.9 single silanols per nm² (after 1 HF)", "sort": "cleavage of a back bond", "process": "chemical etching, by neutral molecules or atoms in a vacuum, with no ions, light or solvent", "equation": "(*O)₂GeF₂ + H₂O(g) → (*O)GeF₂(OH) + *OH", "notation": "A star marks an atom that is bound to the rest of the solid, a dot a dangling bond, and (g) one molecule or atom in the gas.", "surface": "α-cristobalite SiO₂(101) with 4.9 single silanols per nm². Ge took the place of the reacting Si atom. On the reacting Ge atom, F took the place of OH. The surface had already been through (*O)₃GeF + HF(g) → (*O)₂GeF₂ + *OH. Each earlier step gave the lowest such product that a search found, whatever its barrier.", "molecules": ["H₂O, water"], "series": [{"series": "A molecule breaks one of a surface atom's bonds (the proton's relay: none; the surface: α-cristobalite SiO₂(101) with 4.9 single silanols per nm²; the site: 1; the bond: to *O (a back bond); the atom's end groups: F₂; the atom's bonds to the solid: 2; the earlier steps: 1 × HF; the reacting element: Ge)", "what_changes": "the etchant", "here": "H₂O"}, {"series": "A molecule breaks one of a surface atom's bonds (the etchant: H₂O; the proton's relay: none; the surface: α-cristobalite SiO₂(101) with 4.9 single silanols per nm²; the site: 1; the bond: to *O (a back bond); the atom's end groups: F₂; the atom's bonds to the solid: 2; the earlier steps: 1 × HF)", "what_changes": "the reacting element", "here": "Ge"}, {"series": "A molecule breaks one of a surface atom's bonds (the etchant: H₂O; the proton's relay: none; the surface: α-cristobalite SiO₂(101) with 4.9 single silanols per nm²; the site: 1; the atom's end groups at first: F; the reacting element: Ge; the kind of bond: one to the solid; the earlier steps' gas: HF)", "what_changes": "the number of earlier steps on that atom", "here": "1, (*O)₂GeF₂, bond to *O (a back bond)"}], "method": {"slab": "The slab was cut from the bulk crystal, with two sheets of tetrahedra. Its lowest layers are held at the bulk's places, and their cut bonds are capped with H. Its top was annealed with the learned potential PET-MAD-S 1.6, and r²SCAN+rVV10 then chose among several forms. For this record DFT relaxed all but the 40 held atoms of the slab's 113 (GeSi₃₁H₁₆O₆₃F₂), in a periodic cell of 12.86 by 12.86 Å at 99° (1.63 nm²) that is 22.5 Å high. The cell's sides and the held atoms' places were set beforehand, with our DFT code, another plane-wave PAW code.", "dft": "Plane-wave PAW DFT in VASP 6.6.1, with a cutoff of 500 eV, the Γ point alone, Gaussian smearing of 0.01 eV and a dipole correction. Each gas is one molecule in a box, at the same cutoff. The PAW datasets are VASP's F_GW_new, Ge_d, H_GW, O_GW_new and Si, whose projectors are applied in real space on slabs. Structures were converged on r²SCAN+rVV10's own forces, to 0.03 eV/Å unless a doubt says otherwise, by our optimiser, in which a learned potential only chooses the next point. Each energy is then a single point from a fresh start, with its total moment held at a whole number. Where a closed shell on a slab had orbitals that polarise easily, or a narrow gap, a start with opposed moments was tried too, and a triplet if that won, if the gap was narrow or, in r²SCAN+rVV10, if one atom had filled and empty levels close together. A molecule with a small gap was tried at other total moments. Other methods began from r²SCAN+rVV10's moments, and on a slab kept an open shell's total. The lowest state is given, and that search can miss a lower one. The values in HSE06-D3(BJ), rev-vdW-DF2 and RPBE are such single points on r²SCAN+rVV10's structures, and not those methods' own minima or saddles. RPBE has no dispersion term, so can put a state that dispersion binds, as it does a large adsorbed molecule, far too high. Short launches in RPBE start each run, seed its spins, and print the charges of r²SCAN+rVV10's orbitals, which they then hold still. Their energies and forces, of which VASP can warn, aren't used. HSE06's exact exchange is on VASP's coarser grid (PRECFOCK = Fast), which by an estimate puts about 1% of such cases off by 0.02 to 0.05 eV, or over 10% of a small value.", "search": "Paths were searched with the potential PET-MAD (PET-MAD-S 1.6, learned from r²SCAN without spin), with D3(BJ) added. From 2 choices of reacting atoms it relaxed 192 poses with the bonds half made, tried to climb from 21 of them to saddles, and drove the bonds from 16 other starts, and found 32 paths, repeats included. 5 of the lowest paths were then tried in DFT. The record gives one that runs downhill from the gas if there is one, and otherwise the lowest, preferring those without side reactions. Each saddle has a negative curvature in DFT, and was followed down on both sides. A lower path, or another reaction altogether, may exist. Any barrier between the gas and the path's start wasn't searched for in DFT. Beside those counts, a second search from 31 new starts, with another learned potential, offered DFT two further paths. The lowest product was also sought by a second search, from new starts. Adsorbed forms were then sought again, by 266 relaxations on PET-MAD, this time also keeping those in which a proton passes to a base. DFT relaxed 1 of the new forms. That further search for adsorbed forms also began on O atoms within 5.8 Å of the reacting atom, as it did in only a few like steps.", "clusters": "A value “on a cluster” is the slab's in HSE06-D3(BJ), plus the named method's less HSE06-D3(BJ)'s on H10F2GeO4Si2, which is cut from each structure around the reacting atoms, with H on its 7 cut bonds. A gas is its own cluster. Those runs are PySCF's, all-electron and scalar-relativistic (X2C), with density fitting and no counterpoise correction. The functionals are in x2c-TZVPPall with added diffuse functions, and the VV10 and rVV10 terms are evaluated on densities that were converged without them. CCSD(T) is on restricted Hartree–Fock orbitals in x2c-TZVPPall, with a frozen core, and without the empty natural orbitals that MP2 and HSE06 hardly fill. MP2 adds those orbitals and the step to x2c-QZVPPall with diffuse functions, without extrapolating. Whatever the cluster leaves out, such as most of a molecule's binding by dispersion, stays the hybrid's. As a test of the cut, the change from r²SCAN+rVV10 to HSE06-D3(BJ) in the barrier differs by 0.00 eV between cluster and slab, or 0% of that value. In six steps of deposition, ωB97M-V's values on a cluster lay a mean 0.07 eV (6%) from its values on the whole slab in our DFT code, mostly binding more, and 0.19 eV (25%) for one adsorption.", "zero_point_terms": "They are harmonic, from the vibrations of 9 atoms at and around the reacting bonds, with all the others held. DFT's are from central differences of 0.03 Å, which soften the turning of an X–H, so that a free H₂'s or HF's reads up to about 200i cm⁻¹. "}, "known_errors": ["Where 17 saddles from the same search were set against experiments, mostly for small molecules on silicon and metals, r²SCAN+rVV10's energy from the gas was off by 0.38 eV on average (70% of their mean size), and too low in 16. Against seven measured activation energies of eliminations from silanes, halodisilanes and germanes in the gas, r²SCAN+rVV10 with zero-point terms was off by 0.18 eV on average (8%), and missed our mark on the changes between like reactions (0.28 eV off, or about 100% of their mean size). On those molecules ωB97M-V (7%) and CCSD(T) (5%) met our marks. The highest step of one atom's removal didn't predict the measured activation energies of eight whole etches of Si and SiO₂, and missed our mark. Three of those, all by halogens or their atoms, had a stage for which no path to a stable product was found, and the other five were off by 0.8 eV on average (about 80%). These checks, and any counts of repeated searches, are from calculations in our DFT code, another code. The quickest 26 of 28 steps that were searched afresh in both codes had the same sort of outcome, though in one a search found only a part of the path. Their r²SCAN+rVV10 barriers and other energies differed by a mean 0.018 eV (under 2%), and by at most 0.05 eV but for two reaction energies (0.13 and 0.28 eV), whose searches probably found different products. The other 2 weren't compared.", "In a random 44 steps with a whole barrier, a harder search from another seed moved that by a mean 0.04 eV (3%), and lowered no highest saddle by over 0.05 eV, but in two it found only a barrier 0.3 or 0.5 eV (5 or 48%) higher. Of eight with a partial or stray path, it lowered one by 1.05 eV (75% of those barriers' mean). Of 11 with no barrier, it gave a saddle in one. ", "Energies are electronic ones, extrapolated to no smearing, with no zero-point, thermal or entropy terms and no spin–orbit coupling. They hold for this slab and coverage, and the slab's size wasn't varied for this case.", "A lower adsorbed form may still lie nearby. ", "A surface that earlier steps prepared may not be in its lowest form. "], "reacting_bonds": {"mechanism_searched": "The reacting Ge atom gains OH, and the O atom from which it parts gains H.", "site_and_mechanism": "directly", "bonds_to_form": ["Ge81–O114", "O85–H115"], "bonds_to_break": ["O114–H115", "Ge81–O85"]}, "outcome": "One saddle was found on the path.", "values": [{"quantity": "barrier", "definition": "The energy of the saddle less that of the path's start.", "eV": {"r²SCAN+rVV10": 0.66, "CCSD(T) on a cluster": 0.76, "HSE06-D3(BJ)": 0.67, "rev-vdW-DF2": 0.6, "RPBE": 0.59, "ωB97M-V on a cluster": 0.75}, "agreement": "The slab's 3 methods with dispersion span 0.07 eV, or 11% of r²SCAN+rVV10's value.", "zero_point_term_to_add_eV": {"r²SCAN+rVV10": -0.11}}, {"quantity": "saddle's energy from the gas", "definition": "The energy of the saddle less that of the reactants apart. It's negative where the saddle lies below the gas's level.", "eV": {"r²SCAN+rVV10": 0.0, "CCSD(T) on a cluster": 0.41, "HSE06-D3(BJ)": 0.23, "rev-vdW-DF2": 0.11, "RPBE": 0.7, "ωB97M-V on a cluster": 0.28}, "agreement": "The slab's 3 methods with dispersion span 0.23 eV.", "zero_point_term_to_add_eV": {"r²SCAN+rVV10": 0.02}}, {"quantity": "reverse barrier", "definition": "The energy of the saddle less that of the path's end.", "eV": {"r²SCAN+rVV10": 0.18, "CCSD(T) on a cluster": 0.32, "HSE06-D3(BJ)": 0.24, "rev-vdW-DF2": 0.16, "RPBE": 0.24, "ωB97M-V on a cluster": 0.31}, "agreement": "The slab's 3 methods with dispersion span 0.08 eV, or 44% of r²SCAN+rVV10's value.", "zero_point_term_to_add_eV": {"r²SCAN+rVV10": -0.09}}, {"quantity": "largest rise", "definition": "Each method's own largest rise from one state to a later one, between the reactants and the products, among the states that it calculated. In r²SCAN+rVV10 it's from the path's start to the saddle.", "eV": {"r²SCAN+rVV10": 0.66, "CCSD(T) on a cluster": 0.76, "HSE06-D3(BJ)": 0.67, "rev-vdW-DF2": 0.6, "RPBE": 0.7, "ωB97M-V on a cluster": 0.75}, "agreement": "The slab's 3 methods with dispersion span 0.07 eV, or 11% of r²SCAN+rVV10's value.", "zero_point_term_to_add_eV": {"r²SCAN+rVV10": -0.11}}, {"quantity": "adsorption energy", "definition": "The energy of the path's start less that of the reactants apart. It's negative where the gas binds, before it reacts. Only places near the reacting sites were searched.", "eV": {"r²SCAN+rVV10": -0.66, "CCSD(T) on a cluster": -0.36, "HSE06-D3(BJ)": -0.44, "rev-vdW-DF2": -0.5, "RPBE": 0.12, "ωB97M-V on a cluster": -0.47}, "agreement": "The slab's 3 methods with dispersion agree on the sign, and span 0.22 eV, or 33% of r²SCAN+rVV10's value. RPBE, without dispersion, has the opposite sign to r²SCAN+rVV10.", "zero_point_term_to_add_eV": {"r²SCAN+rVV10": 0.13}}, {"quantity": "reaction energy", "definition": "The energy of the path's end less that of the reactants apart. It's negative where the step releases energy. The product is the minimum in which this path ends, and may not be the lowest.", "eV": {"r²SCAN+rVV10": -0.18, "CCSD(T) on a cluster": 0.09, "HSE06-D3(BJ)": -0.01, "rev-vdW-DF2": -0.06, "RPBE": 0.46, "ωB97M-V on a cluster": -0.03}, "agreement": "The slab's 3 methods with dispersion agree on the sign, and span 0.17 eV, or 94% of r²SCAN+rVV10's value. RPBE, without dispersion, has the opposite sign to r²SCAN+rVV10. CCSD(T) on a cluster has the opposite sign to r²SCAN+rVV10.", "zero_point_term_to_add_eV": {"r²SCAN+rVV10": 0.11}}, {"quantity": "reaction energy to the lowest product found", "definition": "The same equation's energy, to the lowest product of a separate search over sites and conformers, which a learned potential proposed and DFT relaxed. No path to that product was calculated. This case's series take this value. Its route or site: directly. In it O78 is bonded to H115 and Si54; Ge81 is bonded to F111, F112, O85 and O114; O114 is bonded to H116 and Ge81; H115 is bonded to O78.", "eV": {"r²SCAN+rVV10": -0.37, "HSE06-D3(BJ)": -0.29, "rev-vdW-DF2": -0.35, "RPBE": -0.11}, "agreement": "The slab's 3 methods with dispersion agree on the sign, and span 0.08 eV, or 22% of r²SCAN+rVV10's value. RPBE, without dispersion, has the same sign as r²SCAN+rVV10."}], "rate_constants": {"about": "log₁₀ of rates in s⁻¹ over one saddle at one site, by harmonic transition-state theory. Each takes its method's energies, and r²SCAN+rVV10's quantum vibrations of the atoms that the zero-point terms cover, with those under 50 cm⁻¹ raised to that. The spread is that of the methods with dispersion. It isn't the whole error, since tunnelling, other paths, anharmonic motion and the other atoms' entropy are left out. None is given where a barrier is too low for the theory, or from a molecule that the method binds by under 3kT. They haven't been checked against measurements, and aren't rates of growth or etching.", "tables": [{"of": "From the gas over the saddle. It's for a free site and an ideal gas at 1 Torr, and holds while adsorbed molecules mostly desorb again. None is given where they would mostly fill the site.", "rates": [{"celsius": 25, "log10_per_second": {"r²SCAN+rVV10": 1.5, "CCSD(T) on a cluster": -5.5, "HSE06-D3(BJ)": -2.5, "rev-vdW-DF2": -0.4, "RPBE": -10.5, "ωB97M-V on a cluster": -3.3}, "spread_in_decades": 7.0}, {"celsius": 250, "log10_per_second": {"r²SCAN+rVV10": 1.3, "CCSD(T) on a cluster": -2.7, "HSE06-D3(BJ)": -1.0, "rev-vdW-DF2": 0.2, "RPBE": -5.5, "ωB97M-V on a cluster": -1.5}, "spread_in_decades": 4.0}, {"celsius": 600, "log10_per_second": {"r²SCAN+rVV10": 1.3, "CCSD(T) on a cluster": -1.1, "HSE06-D3(BJ)": -0.1, "rev-vdW-DF2": 0.7, "RPBE": -2.8, "ωB97M-V on a cluster": -0.4}, "spread_in_decades": 2.4}]}, {"of": "From the path's start over the saddle. The molecule can desorb instead, so this doesn't rank gases by how readily they react.", "rates": [{"celsius": 25, "log10_per_second": {"r²SCAN+rVV10": 3.2, "CCSD(T) on a cluster": 1.5, "HSE06-D3(BJ)": 3.1, "rev-vdW-DF2": 4.2, "RPBE": null, "ωB97M-V on a cluster": 1.6}, "spread_in_decades": 2.7}, {"celsius": 250, "log10_per_second": {"r²SCAN+rVV10": 7.2, "CCSD(T) on a cluster": 6.3, "HSE06-D3(BJ)": 7.2, "rev-vdW-DF2": 7.8, "RPBE": null, "ωB97M-V on a cluster": 6.3}, "spread_in_decades": 1.5}, {"celsius": 600, "log10_per_second": {"r²SCAN+rVV10": 9.4, "CCSD(T) on a cluster": null, "HSE06-D3(BJ)": 9.4, "rev-vdW-DF2": 9.7, "RPBE": null, "ωB97M-V on a cluster": 8.9}}]}, {"of": "Backwards from the path's end over the saddle.", "rates": [{"celsius": 25, "log10_per_second": {"r²SCAN+rVV10": 10.7, "CCSD(T) on a cluster": 8.4, "HSE06-D3(BJ)": 9.7, "rev-vdW-DF2": 11.0, "RPBE": 9.6, "ωB97M-V on a cluster": 8.6}, "spread_in_decades": 2.6}, {"celsius": 250, "log10_per_second": {"r²SCAN+rVV10": 11.4, "CCSD(T) on a cluster": 10.1, "HSE06-D3(BJ)": 10.8, "rev-vdW-DF2": 11.5, "RPBE": 10.8, "ωB97M-V on a cluster": 10.2}, "spread_in_decades": 1.4}, {"celsius": 600, "log10_per_second": {"r²SCAN+rVV10": 11.8, "CCSD(T) on a cluster": 11.0, "HSE06-D3(BJ)": 11.4, "rev-vdW-DF2": 11.8, "RPBE": 11.4, "ωB97M-V on a cluster": 11.0}, "spread_in_decades": 0.8}]}]}, "states": {"about": "All of these are r²SCAN+rVV10's, unless a key names another method. An atom's number is its place in the cell, and a bonded neighbour is any atom within about 1.3 times the sum of the covalent radii, which at a saddle can be a mere contact. Energies count from the surface before the step, with any arriving gas far away. An imaginary wavenumber is from DFT's curvature along a direction that the optimiser's model gave, so its size is roughly a lower limit. Stiff vibrations are the harmonic ones above 1300 cm⁻¹, of the atoms around the reacting bonds alone. A slab's gap and edges are those of the whole thin slab at its k-points, surface states and underside included, so they aren't the material's own. Where a molecule has no bound empty level, its LUMO is a state of its box. The dipole is the whole cell's, and is positive where its positive end is on top. Bader's charges are from VASP's smooth valence density, in basins that critic2 found, and in tests lay up to 0.23 e from those of our DFT code (about 6% of Si's, and 10% of H's). ", "in_order": [{"state": "the surface before the step", "is": "a minimum", "lengths_Å": {"Ge81–O85": 1.72}, "bonded_neighbours_Å": {"Ge81": "F112 1.71, F111 1.72, O85 1.72, O78 1.73", "O85": "Si61 1.61, Ge81 1.72"}, "bader_charges_e": {"Ge81": 2.66, "O85": -1.45}, "gap_eV": {"r²SCAN+rVV10": 6.22, "HSE06-D3(BJ)": 7.48}, "band_edges_from_the_vacuum_eV": {"r²SCAN+rVV10": {"highest_filled": -8.33, "lowest_empty": -2.11}, "HSE06-D3(BJ)": {"highest_filled": -9.26, "lowest_empty": -1.78}}, "dipole_e_Å": -0.31, "angles_deg": {"Ge81–O85–Si61": 151}}, {"state": "the arriving gas", "is": "a molecule of H₂O", "lengths_Å": {"O114–H115": 0.96}, "stiff_vibrations_per_cm": [1629, 3778, 3882], "bonded_neighbours_Å": {"O114": "H115 0.96, H116 0.96", "H115": "O114 0.96"}, "bader_charges_e": {"O114": -1.25, "H115": 0.62}, "homo_lumo_gap_eV": {"r²SCAN+rVV10": 7.19, "HSE06-D3(BJ)": 7.95}}, {"state": "the path's start", "is": "a minimum", "energy_eV": -0.66, "lengths_Å": {"Ge81–O114": 2.07, "O85–H115": 2.35, "O114–H115": 0.97, "Ge81–O85": 1.78}, "stiff_vibrations_per_cm": [1643, 3324, 3733], "bonded_neighbours_Å": {"Ge81": "F111 1.73, F112 1.79, O78 1.77, O85 1.78, O114 2.07, O57 2.24", "O85": "Si61 1.59, Ge81 1.78", "O114": "H115 0.97, H116 0.99, Ge81 2.07", "H115": "O114 0.97"}, "bader_charges_e": {"Ge81": 2.67, "O85": -1.48, "O114": -1.28, "H115": 0.69, "sum over the atoms from the gas": 0.08}, "gap_eV": {"r²SCAN+rVV10": 6.1, "HSE06-D3(BJ)": 7.32}, "dipole_e_Å": -0.39}, {"state": "the saddle", "is": "a saddle", "energy_eV": 0.0, "lengths_Å": {"Ge81–O114": 1.87, "O85–H115": 1.16, "O114–H115": 1.28, "Ge81–O85": 2.02}, "angles_deg": {"H115–O114–Ge81": 78, "O85–Ge81–O114": 71, "O114–H115–O85": 136, "Ge81–O85–H115": 74}, "imaginary_wavenumber_per_cm": 765, "stiff_vibrations_per_cm": [1305, 1888, 3590], "bonded_neighbours_Å": {"Ge81": "F111 1.73, F112 1.78, O78 1.76, O114 1.87, O85 2.02, O57 2.25", "O85": "H115 1.16, Si61 1.63, Ge81 2.02", "O114": "H116 0.97, Ge81 1.87", "H115": "O85 1.16"}, "bader_charges_e": {"Ge81": 2.64, "O85": -1.46, "O114": -1.25, "H115": 0.65, "sum over the atoms from the gas": 0.07}, "gap_eV": {"r²SCAN+rVV10": 6.07, "HSE06-D3(BJ)": 7.34}, "dipole_e_Å": -0.53}, {"state": "the path's end", "is": "a minimum", "energy_eV": -0.18, "lengths_Å": {"Ge81–O114": 1.77, "O85–H115": 0.98, "O114–H115": 1.9, "Ge81–O85": 2.34}, "stiff_vibrations_per_cm": [3541, 3618], "bonded_neighbours_Å": {"Ge81": "F111 1.74, F112 1.77, O78 1.76, O114 1.77, O57 2.31, O85 2.34", "O85": "H115 0.98, Si61 1.64, Ge81 2.34", "O114": "H116 0.97, Ge81 1.77", "H115": "O85 0.98"}, "bader_charges_e": {"Ge81": 2.61, "O85": -1.47, "O114": -1.23, "H115": 0.69, "sum over the atoms from the gas": 0.11}, "gap_eV": {"r²SCAN+rVV10": 6.04, "HSE06-D3(BJ)": 7.32}, "dipole_e_Å": -0.48}]}, "structures": {"about": "Positions in Å of the reacting groups and the atoms that hold them, with the vacuum along +z. The minima and saddles are r²SCAN+rVV10's. The slab is periodic in its plane, so two bonded atoms may be printed a cell apart.", "the path's start": "O57 5.49 11.40 11.55; Si61 7.33 14.17 11.88; O78 3.65 13.26 12.47; Ge81 4.95 12.51 13.41; O85 6.27 13.61 12.93; F111 4.53 13.19 14.95; F112 4.15 10.92 13.67; O114 6.46 11.51 14.41; H115 7.13 12.19 14.60; H116 6.90 10.86 13.81", "the saddle": "O57 5.46 11.29 11.62; Si61 7.42 14.17 11.85; O78 3.80 13.22 12.39; Ge81 4.87 12.37 13.51; O85 6.44 13.53 12.99; F111 4.38 13.25 14.92; F112 3.96 10.86 13.78; O114 6.41 11.70 14.32; H115 6.87 12.71 13.70; H116 6.76 10.89 13.90", "the path's end": "O57 5.40 11.21 11.66; Si61 7.48 14.21 11.82; O78 3.85 13.15 12.39; Ge81 4.72 12.23 13.61; O85 6.46 13.66 12.98; F111 4.15 13.18 14.94; F112 3.73 10.78 13.79; O114 6.17 11.61 14.39; H115 6.93 13.21 13.71; H116 6.64 10.95 13.85"}, "run_times": ["search for the lowest product with the learned potential PET-MAD and D3(BJ), 2 runs (113 to 116 atoms): 636 to 771 s each on 16 vCPUs (AMD EPYC).", "relaxations with the learned potential PET-MAD and D3(BJ) (113 atoms): 394 s on 8 vCPUs (AMD EPYC).", "search for the step's paths with the learned potential PET-MAD and D3(BJ) (116 atoms): 5,492 s on 16 vCPUs (AMD EPYC).", "starts for a second search with the learned potential PET-MAD and D3(BJ) (116 atoms): 368 s on 8 vCPUs (AMD EPYC).", "searches for saddles and their ends with a learned potential, and not DFT (116 atoms): 114 s on one shared H100.", "single points on a second search's paths with the learned potential PET-MAD and D3(BJ) (116 atoms): 194 s on 4 vCPUs (AMD EPYC).", "first guesses at the step's saddles with the learned potential PET-MAD and D3(BJ) (116 atoms): 489 s on 16 vCPUs (AMD EPYC).", "relaxations with a learned potential, and not DFT (116 atoms): 54 s on one shared H100.", "checks of the proposed structures with the learned potential PET-MAD and D3(BJ) (116 atoms): 29 s on 8 vCPUs (AMD EPYC).", "search for adsorbed complexes with the learned potential PET-MAD and D3(BJ), 2 runs (116 atoms): 771 to 835 s each on 16 vCPUs (Intel Xeon).", "single points of a molecule or a capped cluster in HSE06-D3(BJ), ωB97M-V, r²SCAN+rVV10, in a triple-zeta basis, in PySCF, 5 runs (3 to 19 atoms): 12 to 177 s each on 8 vCPUs (AMD EPYC, Intel Xeon).", "CCSD(T) of a molecule or a capped cluster in a triple-zeta basis, with MP2 in a quadruple-zeta one, in PySCF, 4 runs (16 to 19 atoms): 687 to 1,495 s each on 16 vCPUs (AMD EPYC, Intel Xeon).", "CCSD(T) of a molecule or a capped cluster in a triple-zeta basis, with MP2 in a quadruple-zeta one, in PySCF (3 atoms): 6 s on 8 vCPUs (AMD EPYC)."]}